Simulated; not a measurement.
{"formula": "Ba2Zn2ClF7", "space_group": "P2_1/m", "property": "spin–orbit splittings at the band edges", "method": {"name": "r²SCAN with spin–orbit coupling", "program": "dft", "known_error": "In our tests on 11 semiconductors with no atom heavier than tellurium, r²SCAN's split-off energies were typically 5% under the measured ones (in Carrier and Wei, arXiv:cond-mat/0403409), while its gaps are usually too narrow, and its spin splittings have had only one test against measurement (Sakano et al., arXiv:1205.3005)."}, "notes": ["The bands, and so the gap, were made self-consistent with spin–orbit coupling, with no atom moved.", "The crystal has an inversion, which with time reversal keeps every level twofold, so no band's spins are split.", "Coordinates of k are in the reciprocal axes of the conventional cell.", "The remaining notes are on the crystal's structure and ground state.", "The gap of a halide in r²SCAN is typically 25 to 35% too narrow, by our tests."], "values": {"r²SCAN_gap_without_the_coupling_eV": 5.24, "r²SCAN_gap_with_the_coupling_eV": 5.24, "valence_top_at": "near k = (0.46, 0.21, 0)", "conduction_bottom_at": "Γ", "valence_spin_splitting_meV": 0, "valence_spin_splitting_coefficient_α_eV_Å": 0, "conduction_spin_splitting_meV": 0, "conduction_spin_splitting_coefficient_α_eV_Å": 0}, "structure": {"cell": {"a": 7.668, "b": 5.797, "c": 8.923, "beta": 106.9}, "sites": [["Ba", "2e", 0.1662, 0.25, 0.4107], ["Ba", "2e", 0.2017, 0.25, 0.9267], ["Zn", "2e", 0.6724, 0.25, 0.2662], ["Zn", "2e", 0.6851, 0.25, 0.8281], ["Cl", "2e", 0.62, 0.25, 0.5311], ["F", "2e", 0.7544, 0.25, 0.0678], ["F", "4f", 0.1271, 0.5075, 0.1587], ["F", "4f", 0.1396, 0.5014, 0.6549], ["F", "4f", 0.493, 0.0024, 0.1702]], "relaxed_in": "r²SCAN", "starting_structure": "a measured one from the Crystallography Open Database"}, "ground_state": {"method": "r²SCAN", "program": "dft", "energy_above_hull_meV_per_atom": 0, "magnetic_order": "none"}, "notes_on_the_results": {"notes": ["Without the coupling, neither edge is a threefold level that lies clear of the other bands, so no split-off energy is given."]}, "run_times": {"this_property": ["r²SCAN+SOC single point with band energies (24 atoms, 24 k-points, with a search for the band edges over many further k-points): 27 s on 16 vCPUs (AMD EPYC)."]}}